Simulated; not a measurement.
{"formula": "Cu4Au4Zn", "space_group": "I4/mmm", "property": "Mössbauer parameters", "of": {"nucleus": "197Au"}, "method": {"name": "r²SCAN", "program": "dft", "known_error": "Those of linear gold(I) were 11 to 38% too small, and those of square-planar gold(III) up to 1.9 mm/s off, most of all where the measured one is near zero."}, "notes": ["Spin–orbit coupling is left out, which can move the gradients at and beside Au. In our tests it moved some heavy elements' by next to nothing, and Bi's in Bi₂Se₃ by over half."], "structure": {"cell": {"a": 8.25, "c": 3.828}, "sites": [["Cu", "8h", 0.3366, 0.3366, 0], ["Au", "8i", 0.316, 0, 0], ["Zn", "2a", 0, 0, 0]], "relaxed_in": "r²SCAN", "starting_structure": "a calculated one from the Alexandria database"}, "values": {"sites": {"Au": {"isomer_shift_mm_per_s": null, "quadrupole_splitting_mm_per_s": 0.31, "Vzz_1e21_V_per_m2": 2.71, "asymmetry": 0.7, "Vzz_axis": "at right angles to c (towards a neighbouring Zn)"}}}, "ground_state": {"method": "r²SCAN", "program": "dft", "energy_above_hull_meV_per_atom": 9, "magnetic_order": "none"}, "notes_on_the_results": {"notes": ["The parameters are for atoms at rest. Velocities are for the γ ray of 77.3 keV. The splitting has the sign of eQVzz, for the ground level's tabulated quadrupole moment Q of +547 mb (Stone, IAEA, INDC(NDS)-0833, 2021).", "At Au the isomer shift comes out as +1.63 mm/s.", "At Au, a coarser mesh of k-points changes the quadrupole splitting by 0.04 mm/s.", "By Löwdin's projections in the DFT code, Au's d orbitals hold 9.76 electrons, and dxy + dx²−y² − (dxz + dyz)/2 − dz² is +0.01, with z along the axis of Vzz. These counts move charge from anions to cations, so they compare only between sites with like neighbours, and to about 0.03 electron. A positive imbalance makes Vzz more positive, but uneven p orbitals, which aren't counted, often outweigh it.", "The isomer shift is against a source in Pt, from the density at the nucleus by a straight line that is fitted to the measured shifts of 12 sites. It misses those by nearly a fifth of their range, so the shift isn't given as a value."]}, "run_times": {"this_property": ["r²SCAN single point with electric field gradients (9 atoms, 3,000 k-points): 31 s on 4 vCPUs (Intel Xeon).", "r²SCAN single point with electric field gradients on a coarser k-mesh as a check (9 atoms, 1,536 k-points): 66 s on 4 vCPUs (Intel Xeon).", "r²SCAN single point (9 atoms, 648 k-points): 32 s on 4 vCPUs (AMD EPYC).", "Together these used 8.6 vCPU-minutes."]}}